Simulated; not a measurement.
{"material": "amorphous Zr₀.₈Mg₀.₂O₁.₈ on 4H-SiC", "family": "amorphous insulators on GaN and silicon carbide", "design": {"channel": "4H-SiC", "host": "Zr", "guest": "Mg", "share": 0.2, "nitrogen": 0}, "what": "one periodic stack of amorphous Zr₀.₈Mg₀.₂O₁.₈ and 4H-SiC(0001), with two interfaces", "formula": "Mg7Zr28C120H24O75Si120", "method": "Quenched from the melt with the learned potential PET-MAD, and partly relaxed in r²SCAN with the channel's inner planes held. The barriers use this stack's line-up, HSE06 edges for the channel, and dielectric-dependent PBE0 edges for the vibrating glass. The channel is two mirrored halves, whose backs are capped with hydrogen and face each other across a gap.", "check_against_measurements": {"summary": "Barriers for holes were compared with 18 photoemission values from three groups, mostly of simple oxides on GaN. A change of insulator within one group's values was 0.63 eV off, against 1.03 eV for predicting no change, but among the metal oxides alone it was hardly better than predicting no change. Barriers for electrons failed the same check (1.6 eV off, no better than no change), and oxynitrides, the interface's own dipole and the other properties are unchecked.", "properties": {"barrier for holes": {"bar": "missed, with an error in a change of 0.63 eV, where 0.5 was allowed and predicting no change gives 1.03", "least_change_taken_as_resolved": "0.65 eV"}}, "failed": {"barrier for electrons": "an error in a change of 1.63 eV, against a bar of 0.50 and 1.60 for predicting no change"}}, "known_limit": "Against 12 measured cases on GaN and SiC, ten of this method's conduction edges were within about 0.8 eV, as often high as low. MgO's was about 3 eV too low, and that of an oxide of Al and Ti 1.5 eV too high. So a change in the barrier for electrons between insulators was no better than predicting none.", "caveats": ["By our own rule, a cell is partly crystallised if its cations' strongest Bragg peak is over half a perfect crystal's. Glassy ones have 0.15 to 0.4 of it, and some lie between.", "The hybrid's gaps of these glasses can miss those of real films by about 2 eV either way. Silica's is 9.9 eV against a measured 8.9 (Afanas'ev and Stesmans, 2000), and MgO's barriers on GaN are 2.3 eV for holes and 0.1 for electrons, against a measured 1.2 and 2.8 (Supardan and colleagues, 2019)."], "quench_ps": 14.1, "partly_crystallised": false, "strongest_bragg_peak_of_the_cations": 0.222, "barriers_ev": {"electrons": 0.537, "holes": 2.204}, "r2scan_gap_at_one_k_point_ev": 2.852, "largest_force_left_ev_angstrom": 0.085, "structure_from_learned_potential": {"lattice_angstrom": [[9.228, 5.328, 0.0], [-9.228, 5.328, 0.0], [0.0, 0.0, 43.764]], "sites_fractional": [["Si", 0.9973, 0.5037, 0.6263], ["Si", 0.1664, 0.8331, 0.6275], ["Si", 0.9997, 0.0022, 0.6272], ["Si", 0.1671, 0.3339, 0.6271], ["Si", 0.328, 0.6625, 0.6252], ["Si", 0.3346, 0.1736, 0.6279], ["Si", 0.5019, 0.5054, 0.6255], ["Si", 0.6644, 0.8352, 0.6248], ["Si", 0.4968, 0.9981, 0.6265], ["Si", 0.6643, 0.3346, 0.6273], ["Si", 0.8324, 0.6687, 0.6259], ["Si", 0.8325, 0.1667, 0.6255], ["C", 0.164, 0.6675, 0.6115], ["C", 0.3312, 0.0031, 0.6134], ["C", 0.1663, 0.1678, 0.6125], ["C", 0.3323, 0.4992, 0.6117], ["C", 0.4957, 0.8315, 0.6114], ["C", 0.5003, 0.336, 0.6123], ["C", 0.6679, 0.6696, 0.6111], ["C", 0.8339, 0.0012, 0.6117], ["C", 0.6642, 0.1673, 0.6125], ["C", 0.8301, 0.5006, 0.6121], ["C", 0.0006, 0.835, 0.6129], ["C", 0.0007, 0.3367, 0.6126], ["Si", 0.166, 0.6669, 0.5686], ["Si", 0.3326, 0.0007, 0.5694], ["Si", 0.1667, 0.1668, 0.5691], ["Si", 0.3329, 0.4996, 0.5686], ["Si", 0.499, 0.8329, 0.5685], ["Si", 0.5, 0.3334, 0.569], ["Si", 0.667, 0.667, 0.5683], ["Si", 0.8338, 0.0003, 0.5686], ["Si", 0.6659, 0.1669, 0.569], ["Si", 0.8324, 0.4998, 0.5688], ["Si", 0.0004, 0.8338, 0.5691], ["Si", 0.0005, 0.3342, 0.569], ["C", 0.1667, 0.5, 0.5544], ["C", 0.3333, 0.8333, 0.5544], ["C", 0.1667, 1.0, 0.5544], ["C", 0.3333, 0.3333, 0.5544], ["C", 0.5, 0.6667, 0.5544], ["C", 0.5, 0.1667, 0.5544], ["C", 0.6667, 0.5, 0.5544], ["C", 0.8333, 0.8333, 0.5544], ["C", 0.6667, 1.0, 0.5544], ["C", 0.8333, 0.3333, 0.5544], ["C", 0.0, 0.6667, 0.5544], ["C", 0.0, 0.1667, 0.5544], ["Si", 0.1667, 0.5, 0.5111], ["Si", 0.3333, 0.8333, 0.5111], ["Si", 0.1667, 1.0, 0.5111], ["Si", 0.3333, 0.3333, 0.5111], ["Si", 0.5, 0.6667, 0.5111], ["Si", 0.5, 0.1667, 0.5111], ["Si", 0.6667, 0.5, 0.5111], ["Si", 0.8333, 0.8333, 0.5111], ["Si", 0.6667, 1.0, 0.5111], ["Si", 0.8333, 0.3333, 0.5111], ["Si", 0.0, 0.6667, 0.5111], ["Si", 0.0, 0.1667, 0.5111], ["C", 0.1667, 0.6667, 0.4967], ["C", 0.3333, 0.0, 0.4967], ["C", 0.1667, 0.1667, 0.4967], ["C", 0.3333, 0.5, 0.4967], ["C", 0.5, 0.8333, 0.4967], ["C", 0.5, 0.3333, 0.4967], ["C", 0.6667, 0.6667, 0.4967], ["C", 0.8333, 0.0, 0.4967], ["C", 0.6667, 0.1667, 0.4967], ["C", 0.8333, 0.5, 0.4967], ["C", 0.0, 0.8333, 0.4967], ["C", 0.0, 0.3333, 0.4967], ["Si", 0.1667, 0.6667, 0.4536], ["Si", 0.3333, 0.0, 0.4536], ["Si", 0.1667, 0.1667, 0.4536], ["Si", 0.3333, 0.5, 0.4536], ["Si", 0.5, 0.8333, 0.4536], ["Si", 0.5, 0.3333, 0.4536], ["Si", 0.6667, 0.6667, 0.4536], ["Si", 0.8333, 0.0, 0.4536], ["Si", 0.6667, 0.1667, 0.4536], ["Si", 0.8333, 0.5, 0.4536], ["Si", 0.0, 0.8333, 0.4536], ["Si", 0.0, 0.3333, 0.4536], ["C", 1.0, 0.5, 0.4393], ["C", 0.1667, 0.8333, 0.4393], ["C", 0.0, 0.0, 0.4393], ["C", 0.1667, 0.3333, 0.4393], ["C", 0.3333, 0.6667, 0.4393], ["C", 0.3333, 0.1667, 0.4393], ["C", 0.5, 0.5, 0.4393], ["C", 0.6667, 0.8333, 0.4393], ["C", 0.5, 1.0, 0.4393], ["C", 0.6667, 0.3333, 0.4393], ["C", 0.8333, 0.6667, 0.4393], ["C", 0.8333, 0.1667, 0.4393], ["Si", 1.0, 0.5, 0.3961], ["Si", 0.1667, 0.8333, 0.3961], ["Si", 0.0, 0.0, 0.3961], ["Si", 0.1667, 0.3333, 0.3961], ["Si", 0.3333, 0.6667, 0.3961], ["Si", 0.3333, 0.1667, 0.3961], ["Si", 0.5, 0.5, 0.3961], ["Si", 0.6667, 0.8333, 0.3961], ["Si", 0.5, 1.0, 0.3961], ["Si", 0.6667, 0.3333, 0.3961], ["Si", 0.8333, 0.6667, 0.3961], ["Si", 0.8333, 0.1667, 0.3961], ["C", 0.1667, 0.6667, 0.3816], ["C", 0.3333, 0.0, 0.3816], ["C", 0.1667, 0.1667, 0.3816], ["C", 0.3333, 0.5, 0.3816], ["C", 0.5, 0.8333, 0.3816], ["C", 0.5, 0.3333, 0.3816], ["C", 0.6667, 0.6667, 0.3816], ["C", 0.8333, 0.0, 0.3816], ["C", 0.6667, 0.1667, 0.3816], ["C", 0.8333, 0.5, 0.3816], ["C", 0.0, 0.8333, 0.3816], ["C", 0.0, 0.3333, 0.3816], ["H", 0.1667, 0.6667, 0.3572], ["H", 0.3333, 0.0, 0.3572], ["H", 0.1667, 0.1667, 0.3572], ["H", 0.3333, 0.5, 0.3572], ["H", 0.5, 0.8333, 0.3572], ["H", 0.5, 0.3333, 0.3572], ["H", 0.6667, 0.6667, 0.3572], ["H", 0.8333, 0.0, 0.3572], ["H", 0.6667, 0.1667, 0.3572], ["H", 0.8333, 0.5, 0.3572], ["H", 0.0, 0.8333, 0.3572], ["H", 0.0, 0.3333, 0.3572], ["Si", 0.0018, 0.5053, 1.0], ["Si", 0.1751, 0.8387, 0.9982], ["Si", 0.0008, 0.0023, 0.9989], ["Si", 0.165, 0.3346, 0.0001], ["Si", 0.3369, 0.6705, 0.9989], ["Si", 0.3378, 0.1727, 0.9998], ["Si", 0.5041, 0.5044, 0.0001], ["Si", 0.67, 0.8356, 0.0001], ["Si", 0.5037, 0.003, 0.0004], ["Si", 0.671, 0.3386, 0.0006], ["Si", 0.834, 0.6687, 0.9989], ["Si", 0.8357, 0.172, 0.0014], ["C", 0.1706, 0.6707, 0.0136], ["C", 0.3375, 0.0055, 0.0139], ["C", 0.1678, 0.1682, 0.0134], ["C", 0.3344, 0.5012, 0.0132], ["C", 0.5031, 0.836, 0.0142], ["C", 0.503, 0.3376, 0.0144], ["C", 0.6694, 0.669, 0.0143], ["C", 0.8362, 0.0032, 0.0141], ["C", 0.6685, 0.1704, 0.0146], ["C", 0.8353, 0.5048, 0.0145], ["C", 0.0028, 0.8359, 0.0124], ["C", 0.0026, 0.3383, 0.0147], ["Si", 0.1675, 0.6675, 0.057], ["Si", 0.3338, 0.0008, 0.0573], ["Si", 0.1666, 0.1665, 0.0573], ["Si", 0.3333, 0.5002, 0.0571], ["Si", 0.5003, 0.8337, 0.0574], ["Si", 0.5005, 0.334, 0.0576], ["Si", 0.6672, 0.6668, 0.0575], ["Si", 0.8339, 0.0003, 0.0575], ["Si", 0.6667, 0.1672, 0.0577], ["Si", 0.8336, 0.5012, 0.0575], ["Si", 0.0004, 0.8336, 0.0567], ["Si", 0.0007, 0.3345, 0.0577], ["C", 0.1667, 0.5, 0.0718], ["C", 0.3333, 0.8333, 0.0718], ["C", 0.1667, 1.0, 0.0718], ["C", 0.3333, 0.3333, 0.0718], ["C", 0.5, 0.6667, 0.0718], ["C", 0.5, 0.1667, 0.0718], ["C", 0.6667, 0.5, 0.0718], ["C", 0.8333, 0.8333, 0.0718], ["C", 0.6667, 1.0, 0.0718], ["C", 0.8333, 0.3333, 0.0718], ["C", 0.0, 0.6667, 0.0718], ["C", 0.0, 0.1667, 0.0718], ["Si", 0.1667, 0.5, 0.1151], ["Si", 0.3333, 0.8333, 0.1151], ["Si", 0.1667, 1.0, 0.1151], ["Si", 0.3333, 0.3333, 0.1151], ["Si", 0.5, 0.6667, 0.1151], ["Si", 0.5, 0.1667, 0.1151], ["Si", 0.6667, 0.5, 0.1151], ["Si", 0.8333, 0.8333, 0.1151], ["Si", 0.6667, 1.0, 0.1151], ["Si", 0.8333, 0.3333, 0.1151], ["Si", 0.0, 0.6667, 0.1151], ["Si", 0.0, 0.1667, 0.1151], ["C", 0.1667, 0.6667, 0.1295], ["C", 0.3333, 0.0, 0.1295], ["C", 0.1667, 0.1667, 0.1295], ["C", 0.3333, 0.5, 0.1295], ["C", 0.5, 0.8333, 0.1295], ["C", 0.5, 0.3333, 0.1295], ["C", 0.6667, 0.6667, 0.1295], ["C", 0.8333, 0.0, 0.1295], ["C", 0.6667, 0.1667, 0.1295], ["C", 0.8333, 0.5, 0.1295], ["C", 0.0, 0.8333, 0.1295], ["C", 0.0, 0.3333, 0.1295], ["Si", 0.1667, 0.6667, 0.1726], ["Si", 0.3333, 0.0, 0.1726], ["Si", 0.1667, 0.1667, 0.1726], ["Si", 0.3333, 0.5, 0.1726], ["Si", 0.5, 0.8333, 0.1726], ["Si", 0.5, 0.3333, 0.1726], ["Si", 0.6667, 0.6667, 0.1726], ["Si", 0.8333, 0.0, 0.1726], ["Si", 0.6667, 0.1667, 0.1726], ["Si", 0.8333, 0.5, 0.1726], ["Si", 0.0, 0.8333, 0.1726], ["Si", 0.0, 0.3333, 0.1726], ["C", 1.0, 0.5, 0.1869], ["C", 0.1667, 0.8333, 0.1869], ["C", 0.0, 0.0, 0.1869], ["C", 0.1667, 0.3333, 0.1869], ["C", 0.3333, 0.6667, 0.1869], ["C", 0.3333, 0.1667, 0.1869], ["C", 0.5, 0.5, 0.1869], ["C", 0.6667, 0.8333, 0.1869], ["C", 0.5, 1.0, 0.1869], ["C", 0.6667, 0.3333, 0.1869], ["C", 0.8333, 0.6667, 0.1869], ["C", 0.8333, 0.1667, 0.1869], ["Si", 1.0, 0.5, 0.2301], ["Si", 0.1667, 0.8333, 0.2301], ["Si", 0.0, 0.0, 0.2301], ["Si", 0.1667, 0.3333, 0.2301], ["Si", 0.3333, 0.6667, 0.2301], ["Si", 0.3333, 0.1667, 0.2301], ["Si", 0.5, 0.5, 0.2301], ["Si", 0.6667, 0.8333, 0.2301], ["Si", 0.5, 1.0, 0.2301], ["Si", 0.6667, 0.3333, 0.2301], ["Si", 0.8333, 0.6667, 0.2301], ["Si", 0.8333, 0.1667, 0.2301], ["C", 0.1667, 0.6667, 0.2445], ["C", 0.3333, 0.0, 0.2445], ["C", 0.1667, 0.1667, 0.2445], ["C", 0.3333, 0.5, 0.2445], ["C", 0.5, 0.8333, 0.2445], ["C", 0.5, 0.3333, 0.2445], ["C", 0.6667, 0.6667, 0.2445], ["C", 0.8333, 0.0, 0.2445], ["C", 0.6667, 0.1667, 0.2445], ["C", 0.8333, 0.5, 0.2445], ["C", 0.0, 0.8333, 0.2445], ["C", 0.0, 0.3333, 0.2445], ["H", 0.1667, 0.6667, 0.269], ["H", 0.3333, 0.0, 0.269], ["H", 0.1667, 0.1667, 0.269], ["H", 0.3333, 0.5, 0.269], ["H", 0.5, 0.8333, 0.269], ["H", 0.5, 0.3333, 0.269], ["H", 0.6667, 0.6667, 0.269], ["H", 0.8333, 0.0, 0.269], ["H", 0.6667, 0.1667, 0.269], ["H", 0.8333, 0.5, 0.269], ["H", 0.0, 0.8333, 0.269], ["H", 0.0, 0.3333, 0.269], ["Zr", 0.6503, 0.6898, 0.9287], ["O", 0.0984, 0.9458, 0.8564], ["O", 0.6641, 0.3393, 0.6659], ["O", 0.8372, 0.676, 0.6641], ["Zr", 0.4093, 0.8243, 0.9265], ["O", 0.5145, 0.5189, 0.6626], ["O", 0.9464, 0.0917, 0.8492], ["O", 0.2352, 0.0194, 0.7151], ["Zr", 0.8515, 0.4911, 0.9301], ["Zr", 0.5137, 0.3752, 0.6953], ["Zr", 0.5092, 0.9197, 0.8182], ["O", 0.6715, 0.346, 0.8472], ["O", 0.3162, 0.7159, 0.8214], ["Mg", 0.7791, 0.2621, 0.874], ["Zr", 0.3734, 0.0673, 0.7491], ["O", 0.7273, 0.5712, 0.9021], ["O", 0.4989, 0.8199, 0.7754], ["O", 0.4588, 0.5293, 0.906], ["Zr", 0.841, 0.3175, 0.6912], ["O", 0.4132, 0.261, 0.9056], ["O", 0.6789, 0.43, 0.7912], ["O", 0.676, 0.8273, 0.963], ["O", 0.2963, 0.6894, 0.8924], ["O", 0.5815, 0.8171, 0.9069], ["Zr", 0.2578, 0.6973, 0.7789], ["O", 0.0387, 0.6519, 0.8478], ["O", 0.225, 0.4479, 0.8599], ["O", 0.9867, 0.5048, 0.9631], ["O", 0.8137, 0.1192, 0.9018], ["O", 0.5047, 0.0061, 0.9627], ["O", 0.8309, 0.6694, 0.96], ["O", 0.4439, 0.0041, 0.9058], ["Zr", 0.9424, 0.7577, 0.8702], ["O", 0.4426, 0.4937, 0.7783], ["O", 0.5073, 0.5093, 0.9619], ["O", 0.7189, 0.8816, 0.7271], ["O", 0.8323, 0.1715, 0.6624], ["O", 0.8616, 0.4904, 0.7217], ["O", 0.869, 0.3356, 0.7833], ["Zr", 0.6518, 0.0083, 0.7492], ["Zr", 0.9085, 0.9167, 0.7598], ["Zr", 0.8856, 0.5048, 0.8157], ["Zr", 0.2462, 0.321, 0.7688], ["O", 0.4126, 0.0267, 0.8328], ["O", 0.3431, 0.2002, 0.6658], ["O", 0.8454, 0.1795, 0.9642], ["Zr", 0.1094, 0.5442, 0.8731], ["O", 0.3527, 0.1957, 0.9617], ["O", 0.1162, 0.2671, 0.8062], ["O", 0.3063, 0.6448, 0.6627], ["Zr", 0.3312, 0.3558, 0.9328], ["O", 0.3198, 0.2143, 0.8405], ["O", 0.1428, 0.2351, 0.9052], ["Zr", 0.7252, 0.7483, 0.694], ["O", 0.1869, 0.8503, 0.9613], ["O", 0.4619, 0.9589, 0.7269], ["O", 0.0394, 0.9307, 0.7912], ["Zr", 0.2204, 0.0061, 0.8179], ["O", 0.7465, 0.1978, 0.7278], ["Mg", 0.0064, 0.4614, 0.7496], ["Zr", 0.5698, 0.4087, 0.8768], ["O", 0.6085, 0.5685, 0.718], ["O", 0.0074, 0.0087, 0.6649], ["O", 0.8113, 0.6491, 0.8332], ["O", 0.8437, 0.8546, 0.8985], ["O", 0.0342, 0.3755, 0.7111], ["O", 0.0057, 0.6979, 0.9087], ["Zr", 0.6247, 0.5765, 0.8058], ["O", 0.6779, 0.3073, 0.9065], ["O", 0.5844, 0.8116, 0.8453], ["O", 0.1754, 0.3329, 0.6647], ["O", 0.33, 0.1791, 0.7825], ["O", 0.2076, 0.4916, 0.7571], ["Zr", 0.7504, 0.9548, 0.8725], ["O", 0.9821, 0.5104, 0.6639], ["O", 0.348, 0.68, 0.9618], ["O", 0.942, 0.3751, 0.8415], ["Mg", 0.0192, 0.8347, 0.9417], ["O", 0.6636, 0.8342, 0.6617], ["Zr", 0.152, 0.1332, 0.6974], ["O", 0.6745, 0.3426, 0.9629], ["Mg", 0.5373, 0.6711, 0.7495], ["O", 0.4819, 0.9772, 0.6632], ["O", 0.5759, 0.1108, 0.7809], ["O", 0.9964, 0.0033, 0.9598], ["Mg", 0.4269, 0.6282, 0.8668], ["O", 0.7075, 0.0913, 0.8404], ["Zr", 0.1622, 0.2384, 0.8561], ["Zr", 0.9626, 0.1514, 0.9339], ["O", 0.3121, 0.3469, 0.7164], ["O", 0.9216, 0.8044, 0.7192], ["Zr", 0.2432, 0.4899, 0.7007], ["O", 0.0717, 0.1297, 0.7404], ["O", 0.0404, 0.6089, 0.7834], ["O", 0.9561, 0.4187, 0.9023], ["O", 0.1655, 0.6887, 0.7195], ["Mg", 0.5339, 0.2286, 0.8139], ["Zr", 0.8955, 0.1973, 0.8118], ["Zr", 0.9923, 0.6775, 0.6982], ["O", 0.8167, 0.0373, 0.7799], ["Mg", 0.7042, 0.3261, 0.7557], ["O", 0.5272, 0.2657, 0.7309], ["Zr", 0.3529, 0.8225, 0.6929], ["Zr", 0.5094, 0.1687, 0.9331], ["O", 0.2783, 0.8995, 0.7807], ["O", 0.4151, 0.6837, 0.715], ["O", 0.52, 0.5212, 0.8467], ["O", 0.723, 0.738, 0.7765], ["O", 0.1552, 0.3196, 0.9617], ["O", 0.1661, 0.8149, 0.6654]]}, "structure_after_r2scan": {"lattice_angstrom": [[9.228, 5.328, 0.0], [-9.228, 5.328, 0.0], [0.0, 0.0, 43.764]], "sites_fractional": [["Si", 0.9978, 0.5005, 0.6262], ["Si", 0.167, 0.8296, 0.6276], ["Si", 0.0008, 0.9995, 0.627], ["Si", 0.1682, 0.3311, 0.627], ["Si", 0.329, 0.6597, 0.6251], ["Si", 0.3347, 0.1701, 0.6276], ["Si", 0.5031, 0.5033, 0.6259], ["Si", 0.6654, 0.833, 0.6252], ["Si", 0.4972, 0.9953, 0.6265], ["Si", 0.6656, 0.3318, 0.627], ["Si", 0.8338, 0.6662, 0.6259], ["Si", 0.833, 0.1637, 0.6253], ["C", 0.1651, 0.6648, 0.6116], ["C", 0.3316, 0.0003, 0.6134], ["C", 0.1669, 0.1653, 0.6124], ["C", 0.3336, 0.497, 0.6117], ["C", 0.4968, 0.8293, 0.6116], ["C", 0.5011, 0.3339, 0.6125], ["C", 0.6688, 0.6676, 0.6114], ["C", 0.8344, 0.9987, 0.6117], ["C", 0.6647, 0.1645, 0.6125], ["C", 0.8311, 0.4983, 0.6121], ["C", 0.0015, 0.8326, 0.6129], ["C", 0.0013, 0.334, 0.6127], ["Si", 0.1661, 0.6663, 0.5687], ["Si", 0.3325, 0.0001, 0.5694], ["Si", 0.1667, 0.1663, 0.5691], ["Si", 0.3333, 0.4992, 0.5686], ["Si", 0.4992, 0.8324, 0.5686], ["Si", 0.5002, 0.3332, 0.569], ["Si", 0.6672, 0.6667, 0.5685], ["Si", 0.8338, 0.9997, 0.5687], ["Si", 0.6659, 0.1663, 0.569], ["Si", 0.8325, 0.4995, 0.5688], ["Si", 0.0006, 0.8334, 0.5692], ["Si", 0.0007, 0.3338, 0.5691], ["C", 0.1667, 0.5, 0.5544], ["C", 0.3333, 0.8333, 0.5544], ["C", 0.1667, 1.0, 0.5544], ["C", 0.3333, 0.3333, 0.5544], ["C", 0.5, 0.6667, 0.5544], ["C", 0.5, 0.1667, 0.5544], ["C", 0.6667, 0.5, 0.5544], ["C", 0.8333, 0.8333, 0.5544], ["C", 0.6667, 1.0, 0.5544], ["C", 0.8333, 0.3333, 0.5544], ["C", 0.0, 0.6667, 0.5544], ["C", 0.0, 0.1667, 0.5544], ["Si", 0.1667, 0.5, 0.5111], ["Si", 0.3333, 0.8333, 0.5111], ["Si", 0.1667, 1.0, 0.5111], ["Si", 0.3333, 0.3333, 0.5111], ["Si", 0.5, 0.6667, 0.5111], ["Si", 0.5, 0.1667, 0.5111], ["Si", 0.6667, 0.5, 0.5111], ["Si", 0.8333, 0.8333, 0.5111], ["Si", 0.6667, 1.0, 0.5111], ["Si", 0.8333, 0.3333, 0.5111], ["Si", 0.0, 0.6667, 0.5111], ["Si", 0.0, 0.1667, 0.5111], ["C", 0.1667, 0.6667, 0.4967], ["C", 0.3333, 0.0, 0.4967], ["C", 0.1667, 0.1667, 0.4967], ["C", 0.3333, 0.5, 0.4967], ["C", 0.5, 0.8333, 0.4967], ["C", 0.5, 0.3333, 0.4967], ["C", 0.6667, 0.6667, 0.4967], ["C", 0.8333, 0.0, 0.4967], ["C", 0.6667, 0.1667, 0.4967], ["C", 0.8333, 0.5, 0.4967], ["C", 0.0, 0.8333, 0.4967], ["C", 0.0, 0.3333, 0.4967], ["Si", 0.1667, 0.6667, 0.4536], ["Si", 0.3333, 0.0, 0.4536], ["Si", 0.1667, 0.1667, 0.4536], ["Si", 0.3333, 0.5, 0.4536], ["Si", 0.5, 0.8333, 0.4536], ["Si", 0.5, 0.3333, 0.4536], ["Si", 0.6667, 0.6667, 0.4536], ["Si", 0.8333, 0.0, 0.4536], ["Si", 0.6667, 0.1667, 0.4536], ["Si", 0.8333, 0.5, 0.4536], ["Si", 0.0, 0.8333, 0.4536], ["Si", 0.0, 0.3333, 0.4536], ["C", 1.0, 0.5, 0.4393], ["C", 0.1667, 0.8333, 0.4393], ["C", 0.0, 0.0, 0.4393], ["C", 0.1667, 0.3333, 0.4393], ["C", 0.3333, 0.6667, 0.4393], ["C", 0.3333, 0.1667, 0.4393], ["C", 0.5, 0.5, 0.4393], ["C", 0.6667, 0.8333, 0.4393], ["C", 0.5, 1.0, 0.4393], ["C", 0.6667, 0.3333, 0.4393], ["C", 0.8333, 0.6667, 0.4393], ["C", 0.8333, 0.1667, 0.4393], ["Si", 1.0, 0.5, 0.3961], ["Si", 0.1667, 0.8333, 0.3961], ["Si", 0.0, 0.0, 0.3961], ["Si", 0.1667, 0.3333, 0.3961], ["Si", 0.3333, 0.6667, 0.3961], ["Si", 0.3333, 0.1667, 0.3961], ["Si", 0.5, 0.5, 0.3961], ["Si", 0.6667, 0.8333, 0.3961], ["Si", 0.5, 1.0, 0.3961], ["Si", 0.6667, 0.3333, 0.3961], ["Si", 0.8333, 0.6667, 0.3961], ["Si", 0.8333, 0.1667, 0.3961], ["C", 0.1667, 0.6667, 0.3816], ["C", 0.3333, 0.0, 0.3816], ["C", 0.1667, 0.1667, 0.3816], ["C", 0.3333, 0.5, 0.3816], ["C", 0.5, 0.8333, 0.3816], ["C", 0.5, 0.3333, 0.3816], ["C", 0.6667, 0.6667, 0.3816], ["C", 0.8333, 0.0, 0.3816], ["C", 0.6667, 0.1667, 0.3816], ["C", 0.8333, 0.5, 0.3816], ["C", 0.0, 0.8333, 0.3816], ["C", 0.0, 0.3333, 0.3816], ["H", 0.1667, 0.6667, 0.3572], ["H", 0.3333, 0.0, 0.3572], ["H", 0.1667, 0.1667, 0.3572], ["H", 0.3333, 0.5, 0.3572], ["H", 0.5, 0.8333, 0.3572], ["H", 0.5, 0.3333, 0.3572], ["H", 0.6667, 0.6667, 0.3572], ["H", 0.8333, 0.0, 0.3572], ["H", 0.6667, 0.1667, 0.3572], ["H", 0.8333, 0.5, 0.3572], ["H", 0.0, 0.8333, 0.3572], ["H", 0.0, 0.3333, 0.3572], ["Si", 0.0008, 0.5024, 0.0014], ["Si", 0.1669, 0.8366, 0.9977], ["Si", 0.9977, 0.003, 0.998], ["Si", 0.1666, 0.3337, 0.9997], ["Si", 0.3319, 0.6682, 0.9993], ["Si", 0.3364, 0.1675, 0.0002], ["Si", 0.501, 0.5003, 0.0006], ["Si", 0.6622, 0.8299, 0.9989], ["Si", 0.4999, 0.9975, 0.0015], ["Si", 0.6683, 0.3347, 0.0005], ["Si", 0.8329, 0.6674, 0.9993], ["Si", 0.8327, 0.1689, 0.0007], ["C", 0.1672, 0.67, 0.014], ["C", 0.3338, 0.0006, 0.0141], ["C", 0.167, 0.1665, 0.0132], ["C", 0.3331, 0.5004, 0.0135], ["C", 0.4996, 0.8318, 0.0147], ["C", 0.5011, 0.3344, 0.0146], ["C", 0.667, 0.6669, 0.014], ["C", 0.8305, 0.9992, 0.0131], ["C", 0.6662, 0.1673, 0.0146], ["C", 0.8328, 0.502, 0.0145], ["C", 0.9986, 0.8357, 0.0128], ["C", 0.0013, 0.3343, 0.0146], ["Si", 0.1671, 0.6678, 0.0571], ["Si", 0.3329, 0.9998, 0.0573], ["Si", 0.1665, 0.1661, 0.057], ["Si", 0.3329, 0.5, 0.0572], ["Si", 0.5, 0.8328, 0.0576], ["Si", 0.5003, 0.3334, 0.0576], ["Si", 0.667, 0.6668, 0.0573], ["Si", 0.8326, 0.9992, 0.0569], ["Si", 0.6665, 0.1668, 0.0577], ["Si", 0.8329, 0.5007, 0.0576], ["Si", 0.9996, 0.8338, 0.0567], ["Si", 0.0006, 0.3335, 0.0576], ["C", 0.1667, 0.5, 0.0718], ["C", 0.3333, 0.8333, 0.0718], ["C", 0.1667, 1.0, 0.0718], ["C", 0.3333, 0.3333, 0.0718], ["C", 0.5, 0.6667, 0.0718], ["C", 0.5, 0.1667, 0.0718], ["C", 0.6667, 0.5, 0.0718], ["C", 0.8333, 0.8333, 0.0718], ["C", 0.6667, 1.0, 0.0718], ["C", 0.8333, 0.3333, 0.0718], ["C", 0.0, 0.6667, 0.0718], ["C", 0.0, 0.1667, 0.0718], ["Si", 0.1667, 0.5, 0.1151], ["Si", 0.3333, 0.8333, 0.1151], ["Si", 0.1667, 1.0, 0.1151], ["Si", 0.3333, 0.3333, 0.1151], ["Si", 0.5, 0.6667, 0.1151], ["Si", 0.5, 0.1667, 0.1151], ["Si", 0.6667, 0.5, 0.1151], ["Si", 0.8333, 0.8333, 0.1151], ["Si", 0.6667, 1.0, 0.1151], ["Si", 0.8333, 0.3333, 0.1151], ["Si", 0.0, 0.6667, 0.1151], ["Si", 0.0, 0.1667, 0.1151], ["C", 0.1667, 0.6667, 0.1295], ["C", 0.3333, 0.0, 0.1295], ["C", 0.1667, 0.1667, 0.1295], ["C", 0.3333, 0.5, 0.1295], ["C", 0.5, 0.8333, 0.1295], ["C", 0.5, 0.3333, 0.1295], ["C", 0.6667, 0.6667, 0.1295], ["C", 0.8333, 0.0, 0.1295], ["C", 0.6667, 0.1667, 0.1295], ["C", 0.8333, 0.5, 0.1295], ["C", 0.0, 0.8333, 0.1295], ["C", 0.0, 0.3333, 0.1295], ["Si", 0.1667, 0.6667, 0.1726], ["Si", 0.3333, 0.0, 0.1726], ["Si", 0.1667, 0.1667, 0.1726], ["Si", 0.3333, 0.5, 0.1726], ["Si", 0.5, 0.8333, 0.1726], ["Si", 0.5, 0.3333, 0.1726], ["Si", 0.6667, 0.6667, 0.1726], ["Si", 0.8333, 0.0, 0.1726], ["Si", 0.6667, 0.1667, 0.1726], ["Si", 0.8333, 0.5, 0.1726], ["Si", 0.0, 0.8333, 0.1726], ["Si", 0.0, 0.3333, 0.1726], ["C", 1.0, 0.5, 0.1869], ["C", 0.1667, 0.8333, 0.1869], ["C", 0.0, 0.0, 0.1869], ["C", 0.1667, 0.3333, 0.1869], ["C", 0.3333, 0.6667, 0.1869], ["C", 0.3333, 0.1667, 0.1869], ["C", 0.5, 0.5, 0.1869], ["C", 0.6667, 0.8333, 0.1869], ["C", 0.5, 1.0, 0.1869], ["C", 0.6667, 0.3333, 0.1869], ["C", 0.8333, 0.6667, 0.1869], ["C", 0.8333, 0.1667, 0.1869], ["Si", 1.0, 0.5, 0.2301], ["Si", 0.1667, 0.8333, 0.2301], ["Si", 0.0, 0.0, 0.2301], ["Si", 0.1667, 0.3333, 0.2301], ["Si", 0.3333, 0.6667, 0.2301], ["Si", 0.3333, 0.1667, 0.2301], ["Si", 0.5, 0.5, 0.2301], ["Si", 0.6667, 0.8333, 0.2301], ["Si", 0.5, 1.0, 0.2301], ["Si", 0.6667, 0.3333, 0.2301], ["Si", 0.8333, 0.6667, 0.2301], ["Si", 0.8333, 0.1667, 0.2301], ["C", 0.1667, 0.6667, 0.2445], ["C", 0.3333, 0.0, 0.2445], ["C", 0.1667, 0.1667, 0.2445], ["C", 0.3333, 0.5, 0.2445], ["C", 0.5, 0.8333, 0.2445], ["C", 0.5, 0.3333, 0.2445], ["C", 0.6667, 0.6667, 0.2445], ["C", 0.8333, 0.0, 0.2445], ["C", 0.6667, 0.1667, 0.2445], ["C", 0.8333, 0.5, 0.2445], ["C", 0.0, 0.8333, 0.2445], ["C", 0.0, 0.3333, 0.2445], ["H", 0.1667, 0.6667, 0.269], ["H", 0.3333, 0.0, 0.269], ["H", 0.1667, 0.1667, 0.269], ["H", 0.3333, 0.5, 0.269], ["H", 0.5, 0.8333, 0.269], ["H", 0.5, 0.3333, 0.269], ["H", 0.6667, 0.6667, 0.269], ["H", 0.8333, 0.0, 0.269], ["H", 0.6667, 0.1667, 0.269], ["H", 0.8333, 0.5, 0.269], ["H", 0.0, 0.8333, 0.269], ["H", 0.0, 0.3333, 0.269], ["Zr", 0.6573, 0.6572, 0.9301], ["O", 0.1085, 0.8977, 0.856], ["O", 0.6667, 0.3341, 0.6657], ["O", 0.8391, 0.6703, 0.6642], ["Zr", 0.453, 0.8122, 0.9284], ["O", 0.518, 0.5162, 0.6633], ["O", 0.9649, 0.0668, 0.8493], ["O", 0.2411, 0.0102, 0.7146], ["Zr", 0.86, 0.4584, 0.9305], ["Zr", 0.5155, 0.3642, 0.6948], ["Zr", 0.517, 0.8863, 0.8182], ["O", 0.6665, 0.3068, 0.847], ["O", 0.3223, 0.6995, 0.8193], ["Mg", 0.7553, 0.2059, 0.8718], ["Zr", 0.3805, 0.0552, 0.7487], ["O", 0.736, 0.5409, 0.9035], ["O", 0.5062, 0.8069, 0.7747], ["O", 0.4703, 0.4994, 0.9062], ["Zr", 0.8439, 0.3115, 0.691], ["O", 0.4246, 0.2364, 0.9058], ["O", 0.6864, 0.4128, 0.792], ["O", 0.6449, 0.8075, 0.9611], ["O", 0.3158, 0.672, 0.8959], ["O", 0.6016, 0.7799, 0.9033], ["Zr", 0.2587, 0.682, 0.7767], ["O", 0.0448, 0.6095, 0.8487], ["O", 0.2346, 0.4367, 0.8617], ["O", 0.9905, 0.5006, 0.9648], ["O", 0.8113, 0.0806, 0.9002], ["O", 0.5027, 0.9918, 0.9639], ["O", 0.8286, 0.6686, 0.9604], ["O", 0.479, 0.986, 0.9062], ["Zr", 0.952, 0.7175, 0.8711], ["O", 0.4513, 0.4796, 0.7789], ["O", 0.5044, 0.4972, 0.9626], ["O", 0.7208, 0.865, 0.7277], ["O", 0.8331, 0.1662, 0.6623], ["O", 0.8667, 0.481, 0.7227], ["O", 0.8726, 0.3095, 0.7854], ["Zr", 0.6591, 0.999, 0.7485], ["Zr", 0.9133, 0.9017, 0.7596], ["Zr", 0.8897, 0.4697, 0.8175], ["Zr", 0.2554, 0.3071, 0.7687], ["O", 0.4224, 0.0009, 0.8301], ["O", 0.3434, 0.1936, 0.6656], ["O", 0.8394, 0.1774, 0.9633], ["Zr", 0.1207, 0.5256, 0.8796], ["O", 0.3566, 0.1825, 0.962], ["O", 0.1282, 0.2558, 0.8069], ["O", 0.3103, 0.6406, 0.6628], ["Zr", 0.3343, 0.3302, 0.9333], ["O", 0.3177, 0.1813, 0.8418], ["O", 0.154, 0.2165, 0.9051], ["Zr", 0.7218, 0.7348, 0.6932], ["O", 0.1643, 0.8501, 0.9612], ["O", 0.4704, 0.9489, 0.7261], ["O", 0.0446, 0.9205, 0.7917], ["Zr", 0.2248, 0.9793, 0.8179], ["O", 0.7605, 0.1913, 0.7282], ["Mg", 0.0049, 0.4325, 0.7506], ["Zr", 0.5783, 0.3834, 0.8768], ["O", 0.6119, 0.5558, 0.7182], ["O", 0.0097, 0.0034, 0.6648], ["O", 0.8129, 0.6146, 0.836], ["O", 0.8713, 0.8265, 0.9004], ["O", 0.0386, 0.3675, 0.7103], ["O", 0.015, 0.6381, 0.9068], ["Zr", 0.6333, 0.5602, 0.8064], ["O", 0.6946, 0.2791, 0.9067], ["O", 0.6005, 0.7747, 0.8433], ["O", 0.1795, 0.3282, 0.6645], ["O", 0.3395, 0.1663, 0.7828], ["O", 0.2117, 0.474, 0.7566], ["Zr", 0.7701, 0.9203, 0.8713], ["O", 0.983, 0.5046, 0.6641], ["O", 0.3379, 0.6752, 0.9623], ["O", 0.9351, 0.3347, 0.8453], ["Mg", 0.0052, 0.8454, 0.9401], ["O", 0.6647, 0.8302, 0.6622], ["Zr", 0.1545, 0.1217, 0.6973], ["O", 0.6725, 0.3327, 0.9626], ["Mg", 0.5458, 0.6598, 0.75], ["O", 0.4824, 0.9739, 0.6633], ["O", 0.578, 0.1017, 0.7779], ["O", 0.9917, 0.0115, 0.9596], ["Mg", 0.4413, 0.6048, 0.8688], ["O", 0.7149, 0.0509, 0.8403], ["Zr", 0.1747, 0.228, 0.856], ["Zr", 0.9703, 0.179, 0.9314], ["O", 0.3149, 0.3349, 0.7165], ["O", 0.9234, 0.7935, 0.719], ["Zr", 0.2487, 0.4808, 0.7006], ["O", 0.0764, 0.1173, 0.7408], ["O", 0.0437, 0.5818, 0.7847], ["O", 0.9854, 0.3714, 0.9107], ["O", 0.1713, 0.6837, 0.7198], ["Mg", 0.5333, 0.2052, 0.8123], ["Zr", 0.9067, 0.1729, 0.813], ["Zr", 0.996, 0.6683, 0.6985], ["O", 0.8196, 0.0196, 0.7799], ["Mg", 0.7063, 0.3132, 0.7554], ["O", 0.5324, 0.2554, 0.7298], ["Zr", 0.3555, 0.8156, 0.6923], ["Zr", 0.5186, 0.1487, 0.9332], ["O", 0.2735, 0.8801, 0.7781], ["O", 0.4183, 0.6727, 0.7156], ["O", 0.5184, 0.4839, 0.8467], ["O", 0.7322, 0.723, 0.7777], ["O", 0.1672, 0.3234, 0.9614], ["O", 0.1668, 0.8089, 0.6655]]}, "definitions": "The barrier for holes is the channel's valence edge less the insulator's, and that for electrons is the insulator's conduction edge less the channel's. By our own rule, the glass's valence edge passes over one filled level for every 20 anions, which in oxides usually puts it 0.2 to 0.7 eV under the highest, and with nitrogen can put it further. Its conduction edge passes over up to as many empty levels that are spread over fewer than ten atoms.", "run_times": ["r²SCAN and HSE06 on the channel's crystal (8 atoms): 8 s on 16 vCPUs (Intel Xeon).", "melt, quench and vibrations of the glass with PET-MAD, 6 runs (98 atoms): 1,348 to 2,539 s each on 4 vCPUs (AMD EPYC).", "r²SCAN relaxation of the glass in the DFT code, 6 runs (98 atoms): 128 to 372 s each on 16 vCPUs (AMD EPYC, Intel Xeon).", "levels of the glass in the DFT code, once with HSE06 and twice with dielectric-dependent PBE0, 6 runs (98 atoms): 221 to 658 s each on 16 vCPUs (AMD EPYC, Intel Xeon).", "melt and quench of the insulator on the channel with PET-MAD, 10 runs (278 atoms): 1,064 to 1,774 s each on 16 vCPUs (AMD EPYC).", "r²SCAN relaxation of the stack in the DFT code, 10 runs (374 atoms): 166 to 396 s each on 16 vCPUs (AMD EPYC, Intel Xeon)."]}